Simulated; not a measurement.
{"formula": "MgHf2Co3", "space_group": "P4/mmm", "property": "electric field gradients and quadrupole couplings", "method": {"name": "r²SCAN", "program": "dft", "known_error": "In our tests on 74 crystals, none a known magnet or with a U, 83 quadrupole couplings lay typically 10% from the measured ones, but small ones can be far off, and in four salts with nearly degenerate d orbitals Fe's Mössbauer splittings were mostly 1.6 to 3 times too large."}, "notes": ["The gradients are for atoms at rest. Vzz is the tensor's principal value of largest size. A coupling is the size of eQVzz/h, for the isotope's tabulated quadrupole moment Q (Stone, IAEA, INDC(NDS)-0833, 2021). A site's number counts its element's sites in the structure's order.", "Spin–orbit coupling is left out, which can move the gradients at and beside Hf. In our tests it moved some heavy elements' by next to nothing, and Bi's in Bi₂Se₃ by over half.", "The gradients are those of the magnetic state, whose order, uneven filling of the orbitals or slight distortion can give a site a gradient or an asymmetry that the structure's symmetry forbids. Where it makes a site's atoms differ, the largest is given. An NQR line leaves out the hyperfine field of that order, which would split it.", "The remaining notes are on the crystal's structure and ground state.", "r²SCAN puts the magnetic metals Cr, Fe and Co too low in energy beside many of their compounds, so one that has been made can seem unstable, most of all where that element is among its competing phases.", "r²SCAN can give a metal moments that are too large, or that the real one lacks, and can choose the wrong order."], "caution": "Some of these results are doubtful; see the notes after them.", "structure": {"cell": {"a": 3.154, "c": 9.293}, "sites": [["Mg", "1a", 0, 0, 0], ["Hf", "2g", 0, 0, 0.3265], ["Co", "1d", 0.5, 0.5, 0.5], ["Co", "2h", 0.5, 0.5, 0.1739]], "relaxed_in": "r²SCAN", "starting_structure": "a calculated one from the Alexandria database"}, "values": {"sites": {"Mg": {"Vzz_1e21_V_per_m2": -0.39, "asymmetry": 0.0, "isotope": "25Mg", "quadrupole_coupling_size_MHz": 1.88, "highest_NQR_line_MHz": 0.563}, "Hf": {"Vzz_1e21_V_per_m2": 5.08, "asymmetry": 0.0, "isotope": "177Hf", "quadrupole_coupling_size_MHz": 414, "highest_NQR_line_MHz": 88.6}, "Co1": {"Vzz_1e21_V_per_m2": -2.96, "asymmetry": 0.0, "Vzz_axis": "along c (towards a neighbouring Co)", "isotope": "59Co", "quadrupole_coupling_size_MHz": 30.0, "highest_NQR_line_MHz": 6.44}, "Co2": {"Vzz_1e21_V_per_m2": -0.36, "asymmetry": 0.0, "Vzz_axis": "along c", "isotope": "59Co", "quadrupole_coupling_size_MHz": 3.66, "highest_NQR_line_MHz": 0.785}}}, "ground_state": {"method": "r²SCAN", "program": "dft", "energy_above_hull_meV_per_atom": 52, "magnetic_order": "antiferromagnetic"}, "notes_on_the_results": {"notes": ["By Löwdin's projections, Co1's d orbitals hold 7.79 electrons, and dxy + dx²−y² − (dxz + dyz)/2 − dz² is −0.02, with z along the axis of Vzz; Co2's d orbitals hold 7.91 electrons, and dxy + dx²−y² − (dxz + dyz)/2 − dz² is +0.02, with z along the axis of Vzz. These counts move charge from anions to cations, so they compare only between sites with like neighbours, and to about 0.03 electron. A positive imbalance makes Vzz more positive, but uneven p orbitals, which aren't counted, often outweigh it.", "At Mg and Hf, a coarser mesh of k-points may change the gradient by up to a quarter, or by 0.04 × 10²¹ V/m² where it is small."]}, "run_times": {"this_property": ["r²SCAN single point with electric field gradients, 2 runs (12 atoms, spin-polarised): 24 s (484 k-points) and 55 s (1,024 k-points) on 16 vCPUs (AMD EPYC).", "r²SCAN single point (12 atoms, 484 k-points, spin-polarised): 26 s on 16 vCPUs (AMD EPYC).", "Together these used 28 vCPU-minutes."]}}